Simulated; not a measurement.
{"formula": "ZnMoF5", "space_group": "C2/c", "property": "surface energy and band edges", "of": {"face": "(1 1 -1)", "terminations": ["half a plane of F, with F at 0.36 Å and Mo at 0.57 Å beneath it as cut", "half a plane of F, with Zn at 0.52 Å beneath it as cut"]}, "method": {"name": "r²SCAN+U (U = 2.7 eV on Mo) on a slab", "program": "dft"}, "notes": ["The cut leaves half of one plane on each side, and a face that ends in a whole plane can have very different values.", "The slab's two sides differ, so its energy and stress are their means, and any pair of numbers is in the order of the terminations.", "With a U, the d or f electrons at a face may have several states, and no other was sought.", "The slab is bare and stoichiometric. A learned potential (PET-OMat) chose its cut and starting positions, from which r²SCAN+U relaxed it, with its middle held.", "The remaining notes are on the crystal's structure and ground state.", "The gap in r²SCAN+U may be too narrow, but a U on Mo or W can also open a gap in a crystal that is really a metal.", "r²SCAN+U can choose the wrong magnetic order, or give one to a crystal that really has none."], "caution": "Some of these results are doubtful; see the notes after them.", "structure": {"cell": {"a": 8.568, "b": 6.447, "c": 7.668, "beta": 115.16}, "sites": [["Zn", "4e", 0, 0.5156, 0.25], ["Mo", "4a", 0, 0, 0], ["F", "4e", 0, 0.8724, 0.25], ["F", "8f", 0.0311, 0.308, 0.455], ["F", "8f", 0.2424, 0.4383, 0.8503]], "relaxed_in": "r²SCAN+U (U = 2.7 eV on Mo)", "starting_structure": "a calculated one from the Alexandria database", "slab": {"atoms": 84, "thickness_A": 14.0, "surface_cell": {"a": 7.72, "b": 10.72, "gamma": 98.3}}}, "values": {"mean_surface_energy_J_per_m2": null, "ionisation_energy_eV": null, "electron_affinity_eV": null}, "ground_state": {"method": "r²SCAN+U", "program": "dft", "energy_above_hull_meV_per_atom": 64, "magnetic_order": "antiferromagnetic", "kind_of_order_is_decided_in_this_method": false}, "notes_on_the_results": {"notes": ["More than 3.5 Å below the face, neighbouring atoms move 0.6 Å against each other as the slab relaxes, so it may no longer be a piece of this crystal. So its figures are unreliable, and none is given as a value.", "The cut breaks 6.1 Zn–F (1.91 to 2.30 Å) and 4.9 Mo–F (2.05 to 2.09 Å) bonds per nm², besides 4.9 Zn–F (2.64 Å) contacts, for the two new faces together.", "The remaining notes are on the crystal's structure and ground state.", "The crystal's relaxation moved far from the starting structure.", "The magnetic order is undecided, since the lowest states are too close to rank with confidence.", "The gap depends on the order: in r²SCAN+U and on the same k-points, another state, with a net moment of 3.0 μB per formula unit, has a gap that is 0.32 eV narrower."], "on_the_method": {"known_error": "None applies, since it gives no value."}}, "run_times": {"this_property": ["The learned potential PET-OMat, first guess at the structure, which DFT may not use (14 atoms): 10 s on 4 vCPUs (AMD EPYC).", "The learned potential PET-OMat, screening and relaxations of candidate slabs, 4 runs: from 2.9 min (at most 96 atoms, 1 face) to 11 min (at most 96 atoms, 15 faces) on 16 vCPUs, summing to 20 min.", "r²SCAN+U relaxation in a fixed cell, 6 runs (spin-polarised, cell with vacuum): from 60 s (42 atoms, 9 k-points, 12 steps) to 4.8 min (84 atoms, 6 k-points, 13 steps) on 16 vCPUs (AMD EPYC), summing to 16 min.", "r²SCAN+U single point, 16 runs (spin-polarised): from 8 s (14 atoms, 60 k-points) to 28 min (70 atoms, 77 k-points, cell with vacuum) on 16 vCPUs (AMD EPYC), summing to 49 min.", "r²SCAN+U single point with band energies, 2 runs (12 k-points, spin-polarised, cell with vacuum): 2.0 min (70 atoms, bands at 29 k-points) and 4.3 min (84 atoms, bands at 20 k-points) on 16 vCPUs (AMD EPYC).", "r²SCAN+U single point with band energies (14 atoms, 45 k-points, bands at 1 k-point, spin-polarised): 19 s on 4 vCPUs (AMD EPYC).", "HSE06 single point with band energies (14 atoms, 45 k-points, bands at 2 k-points, spin-polarised): 32 s on 16 vCPUs (AMD EPYC).", "PBEsol+U single point (14 atoms, 16 k-points, spin-polarised): 8 s on 4 vCPUs (AMD EPYC).", "HSE06 single point (14 atoms, 45 k-points, spin-polarised): 2.5 min on 16 vCPUs (AMD EPYC).", "HSE06 single point (56 atoms, 4 k-points, spin-polarised, cell with vacuum): 2.2 min on 16 vCPUs (AMD EPYC).", "Together these used 26 vCPU-hours.", "These runs were for 6 cuts of its faces together."]}}